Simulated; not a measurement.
{"material": "amorphous Si₅₉Li₃₀B₁₁ oxide", "nominal_atomic_percent": {"B": 4.41, "Li": 12.02, "O": 59.92, "Si": 23.65}, "how_its_cells_were_made": "The learned potential PET-MAD-S 1.6 cooled 6 melts of about 98 atoms (starting temperature 4000 to 4400 K) at 110 to 120 K/ps, with its pressure corrected to DFT's, to 45% of their starting temperature, and then to 300 K in a few ps. VASP, in r²SCAN+rVV10 without spin, then relaxed each glass's atoms and volume at 0 K. Springs kept the hot anions from pairing. So fast a quench leaves more disorder than a real glass has, and the composition may really crystallise or unmix.", "caution": "Some of these results are doubtful; see the notes after them.", "cell": "Number 3 of 6. One cell's values scatter about the glass's.", "atoms_in_the_cell": {"B": 5, "Li": 11, "O": 59, "Si": 23}, "structure": {"method": "A learned potential's quench, last relaxed in r²SCAN+rVV10 by our DFT code.", "cubic_cell_side_angstrom": 10.674, "positions_angstrom": {"B": [[2.65, 8.55, 8.09], [0.99, 6.64, 8.91], [10.16, 1.27, 2.07], [0.62, 2.17, 6.77], [7.62, 2.66, 5.86]], "Li": [[0.53, 10.41, 7.96], [9.96, 1.58, 4.53], [8.5, 4.79, 4.87], [10.1, 8.38, 10.11], [8.8, 6.41, 3.04], [8.63, 4.31, 8.12], [9.55, 0.25, 10.3], [8.61, 1.5, 8.06], [6.6, 3.3, 8.76], [7.27, 3.61, 2.94], [0.31, 5.25, 5.11]], "O": [[7.06, 5.14, 8.49], [1.11, 5.33, 8.33], [6.84, 7.79, 9.02], [9.75, 8.25, 3.67], [8.26, 9.96, 7.78], [10.35, 2.48, 2.85], [3.61, 4.29, 8.08], [8.52, 7.7, 6.52], [9.75, 0.22, 3.08], [6.64, 2.51, 1.27], [7.2, 5.39, 3.46], [2.16, 7.45, 8.61], [6.14, 10.33, 9.04], [10.37, 7.2, 8.37], [1.55, 8.97, 4.43], [10.28, 1.39, 7.09], [5.76, 1.01, 5.31], [8.03, 2.85, 4.68], [3.86, 0.38, 9.97], [8.48, 9.46, 10.23], [2.54, 5.89, 1.91], [0.89, 6.58, 10.4], [2.47, 3.84, 3.55], [7.89, 10.07, 5.17], [1.42, 2.82, 7.7], [8.16, 2.63, 9.66], [10.21, 9.55, 5.95], [3.91, 9.01, 8.41], [0.69, 0.91, 1.38], [4.26, 1.41, 1.52], [1.01, 2.34, 5.38], [2.0, 9.29, 7.06], [9.99, 5.02, 3.52], [4.46, 5.67, 3.72], [9.05, 1.36, 1.1], [0.24, 7.05, 5.73], [5.24, 6.74, 7.3], [3.66, 7.96, 5.56], [4.93, 5.92, 9.74], [0.68, 10.06, 9.84], [10.58, 9.1, 1.39], [4.3, 0.89, 7.52], [7.37, 2.57, 7.09], [8.69, 3.91, 1.45], [9.44, 5.17, 6.58], [3.35, 10.65, 5.22], [4.93, 3.24, 10.11], [7.87, 9.12, 2.15], [6.13, 7.22, 4.9], [5.78, 9.72, 3.61], [2.07, 4.62, 5.97], [5.31, 9.68, 1.11], [5.91, 7.41, 2.31], [5.74, 9.27, 6.3], [0.53, 4.4, 1.18], [2.61, 9.86, 1.2], [3.68, 2.56, 5.53], [2.69, 4.57, 10.44], [4.51, 3.97, 1.88]], "Si": [[6.11, 6.38, 8.65], [1.05, 10.16, 0.72], [5.94, 6.34, 3.55], [1.62, 5.44, 0.62], [4.06, 4.57, 9.62], [6.29, 10.17, 5.06], [6.25, 8.99, 2.24], [5.18, 7.73, 6.07], [2.32, 3.29, 5.05], [2.68, 9.23, 5.56], [4.59, 10.46, 8.67], [0.12, 8.44, 4.9], [9.43, 9.41, 2.52], [7.41, 9.3, 9.1], [4.0, 10.62, 0.84], [8.16, 2.61, 0.58], [10.12, 3.99, 2.3], [2.07, 4.31, 7.6], [4.26, 1.13, 5.93], [9.78, 6.69, 6.93], [5.05, 2.73, 1.0], [3.47, 4.86, 2.75], [8.66, 9.31, 6.38]]}}, "density": {"method": "The volume that VASP's r²SCAN+rVV10 gave after the learned potential's quench.", "known_error": "It was 4% from the measured density (root mean square) in 45 oxide glasses and dense films.", "g_per_cm3": 2.35}, "thermal_conductivity": {"method": "Calculated by the harmonic theory of Allen and Feldman, in r²SCAN+rVV10 without spin, by our plane-wave PAW DFT code. That relaxed the cell's atoms again at its volume, to 0.003 eV/Å, and found its force constants by perturbation theory, at 500 eV and Γ. They were interpolated to 4×4×4 wavevectors, with the long-ranged forces of the Born charges. A mode's diffusivity sums its couplings to the others by the heat flux, and we gave that sum's delta function a Gaussian's standard deviation of 1.5 meV, which is four spacings of the lower half of the modes. The modes have Bose–Einstein statistics, and the structure is frozen at every temperature. Anharmonicity, the long free paths of sound waves, any electrons' heat and a film's interfaces are left out.", "known_error": "It usually reads low, and it failed its check on films. For about 55 bulk oxide glasses at room temperature, it gave a median 0.8 of the measured value, and 0.65 to 1.1 for eight in ten. About a quarter of those were measured as diffusivities, which we multiplied by our own heat capacities. For 19 oxide and nitride films the median was 0.8 too, but that range was 0.5 to 1.6, and it predicted the changes between one laboratory's films no better than assuming none. In–Zn and In–Ga–Zn oxides read 0.45 to 0.75, and no oxide of Hf or Zr could be checked. Other temperatures are nearly unchecked, and the cold values can be much lower still, as Si₃N₄'s was at 100 K.", "at_300_k_w_per_m_k": 0.924, "along_x_y_and_z_at_300_k_w_per_m_k": [1.06, 0.797, 0.91], "by_temperature_w_per_m_k": {"100 K": 0.434, "150 K": 0.622, "200 K": 0.755, "250 K": 0.852, "300 K": 0.924, "400 K": 1.02, "500 K": 1.09, "600 K": 1.13}}, "dielectric_response": {"method": "Perturbation theory in r²SCAN+rVV10 by our DFT code, on a shifted 2×2×2 mesh, with the ions' part from the harmonic modes at Γ. One soft mode can dominate that part in a cell.", "known_error": "These weren't themselves checked against measurements. In 356 oxide cells both constants were a median 2% above those of a method in VASP, whose static constant erred by about 25% against measured oxides. That one was 1.6 to 1.8 times too high for five of nine films with much La or Zr, and only 0.4 to 0.6 of the four highest measured constants, those of Nb₂O₅, SrTa₂O₆, LaLuO₃ and a bismuth borate.", "electronic_dielectric_constant": 2.32, "static_dielectric_constant": 5.15, "mean_born_charges_e": {"B": 2.18, "Li": 1.06, "O": -1.62, "Si": 3.17}}, "notes_on_the_results": {"caution": ["In this cell, as last relaxed in r²SCAN+rVV10 by our DFT code, boron has only two neighbours within 2 Å at 1 of 5 sites. The learned potential's fast quench often leaves such atoms, which a real glass needn't have. In r²SCAN+rVV10, cells with them typically have a harmonic mode at 1,800 to 2,100 cm⁻¹, which cells without them lack."]}, "run_times": ["r²SCAN+rVV10 relaxation, perturbation theory with a field and Allen–Feldman sums in our DFT code (98 atoms): 376 s on 16 vCPUs (AMD EPYC)."]}